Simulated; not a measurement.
{"formula": "TbRh2Ge2", "space_group": "I4/mmm", "property": "optical response and colour of a metal", "method": {"name": "r²SCAN", "program": "our DFT code", "known_error": "In our tests on 21 metals, its reflectance near 633 nm missed the measured one by 4 percentage points in the median, but by 19 to 28 in copper, TiN and AuAl₂, and in an earlier test by 38 in VN."}, "notes": ["The spectrum is that of independent particles, without local fields or spin–orbit coupling. The free electrons' damping isn't calculated, but taken as 0.1 eV. The transitions between bands are smeared by 0.1 eV, and their lifetimes, which would smooth peaks and dips, are left out.", "A reflectance is a flat surface's at normal incidence, and the colour is that of its mirror reflection in daylight. They and ε are means over polarisations. The film is free-standing and has that mean ε, and the sunlight is AM1.5G. The sphere is far smaller than the wavelength, and a value for a range is a mean over photon energy.", "The 4f electrons of Tb are held in the core, so every transition from or to them is missing.", "The lowest plasmon is taken as the first energy at which ε₁ rises through zero with an ε₂ under 2, or under 5 if that zero is sharp. The strongest peak of energy loss can lie far higher. Over 8 eV ε₁ often grazes zero, so the plasmon can be many eV wide, and another zero could have counted. Its energy hasn't been tested against measurement.", "The remaining notes are on the crystal's structure and ground state.", "Tb is calculated as trivalent, with its 4f electrons held in the core, so their moment and levels are left out. Its PAW file is pslibrary's, regenerated with an added f projector that was set by agreement with VASP."], "caution": "The crystal's structure or ground state is in some doubt; see the notes after the results.", "values": {"unscreened_plasma_energy_of_free_electrons_eV": 4.16, "least_unscreened_plasma_energy_over_polarisations_eV": 3.45, "polarisation_of_plasmon_and_onset": "along c", "lowest_plasmon_eV": 15.31, "interband_onset_eV": null, "reflectance_percent": {"450 nm": 44, "550 nm": 50, "633 nm": 53, "650 nm": 54}, "permittivity_at_633_nm": {"ε1": -0.53, "ε2": 16}, "interband_ε2": {"0.5 eV": 48, "0.75 eV": 38, "1 eV": 31, "1.25 eV": 23, "1.5 eV": 20, "2 eV": 16, "3 eV": 9.8, "5 eV": 8.6}, "plasmonic_quality_−ε1/ε2_at_633_nm": 0.03, "colour_CIELAB": {"L*": 75, "a*": 2, "b*": 6, "C*": 7}, "sunlight_absorbed_by_an_opaque_piece_percent": 44, "daylight_through_a_10_nm_film_percent": 31, "width_of_hyperbolic_range_eV": 0.0, "absorption_of_a_small_sphere_in_water_um2_per_um3": {"400 to 700 nm": 19, "700 to 1350 nm": 5.4}, "mean_interband_ε2_from_800_to_2500_nm": 31}, "structure": {"cell": {"a": 4.109, "c": 10.305}, "sites": [["Tb", "2a", 0, 0, 0], ["Rh", "4d", 0, 0.5, 0.25], ["Ge", "4e", 0, 0, 0.3779]], "relaxed_in": "r²SCAN", "starting_structure": "a measured one from the Crystallography Open Database"}, "ground_state": {"method": "r²SCAN", "program": "our DFT code", "energy_above_hull_meV_per_atom": 0, "magnetic_order_without_4f_moments": "none"}, "notes_on_the_results": {"notes": ["The free electrons' plasma energy is 4.16 eV (3.4 across c and 5.3 along c). The plasmon is given for light polarised along c, where the crystal conducts best. That polarisation's ε₁ first rises through zero at 2.48 eV, but with an ε₂ of 6.9 that is too damped to count as a plasmon. The lowest zero that is sharp, or has little loss, is the plasmon at 15.31 eV.", "Up to 8 eV, the mean ε₂ of the transitions between bands has a local peak of 11 at 4.0 eV. For light polarised along c, the ε₂ of the transitions between bands is already over 1 at 0.3 eV, the lowest energy that is looked at, so no onset is given. A clear window, in which it stays under 1 just above the plasmon, is looked for only where the plasmon lies under 5 eV.", "At 633 nm, by axis, ε is 1.7 + 20i across c and −5.0 + 9.4i along c. Depending on the polarisation, it reflects 52% across c and 55% along c, a contrast of 3 points.", "The absorption of a small sphere of it in water has no strong, clear peak between 0.5 and 5 eV, but rises to 43 μm² per μm³ by 5 eV. The sphere's plasmon needs ε₁ near −3.5 and a small ε₂.", "From 0.60 eV to 2.48 eV, ε₁ is negative for one polarisation and positive for another, and that is the widest of several such stretches. But to count as hyperbolic it has to be larger in size than ε₂ in both, and no such range is 0.05 eV wide. Within that stretch it comes nearest at 0.88 eV, where ε is 15 + 29i across c and −57 + 41i along c.", "The remaining notes are on the crystal's structure and ground state.", "Learned potentials relaxed some other structures of this formula and put them higher, and DFT didn't calculate them, so one may still be lower."]}, "run_times": {"this_property": ["Our DFT code, r²SCAN single point with independent-particle optics (5 atoms, 864 k-points, 42 empty bands): 6.0 min on 4 vCPUs (AMD EPYC)."]}}